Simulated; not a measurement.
{"material": "amorphous Co₈₃Nb₆Ta₆Zr₅", "nominal_atomic_percent": {"Co": 83.0, "Nb": 6.0, "Ta": 6.0, "Zr": 5.0}, "how_its_cells_were_made": "The learned potential PET-OMat-S 1.0 cooled 4 melts of about 100 atoms (starting temperature 1600 to 1900 K) at 13 to 39 K/ps, with its pressure corrected to DFT's, to 45% of their starting temperature, and then to 300 K in a few ps. VASP, in r²SCAN at one k-point, with collinear spin from a ferromagnetic start, then relaxed each glass's atoms and volume at 0 K. So fast a quench leaves more disorder than a real glass has, and the composition may really crystallise or unmix.", "cell": "Number 1 of 4. One cell's values scatter about the glass's.", "atoms_in_the_cell": {"Co": 82, "Nb": 6, "Ta": 6, "Zr": 5}, "structure": {"method": "A learned potential's quench, relaxed in r²SCAN by VASP.", "cubic_cell_side_angstrom": 10.668, "positions_angstrom": {"Co": [[9.6, 7.65, 6.62], [3.46, 2.96, 1.59], [9.41, 0.69, 9.66], [6.76, 3.18, 9.62], [4.3, 4.33, 3.92], [7.96, 2.88, 2.79], [3.9, 8.24, 9.13], [3.16, 7.24, 5.98], [4.81, 4.44, 8.26], [3.84, 2.03, 3.67], [5.93, 0.83, 2.66], [6.0, 7.95, 10.17], [0.16, 1.22, 4.93], [0.75, 9.98, 6.24], [10.1, 0.95, 7.31], [7.52, 8.81, 6.76], [9.3, 5.44, 7.43], [5.06, 1.76, 0.4], [5.69, 3.31, 2.26], [10.1, 4.33, 1.41], [1.92, 7.23, 10.25], [0.46, 5.97, 2.95], [9.64, 5.78, 5.01], [2.11, 2.84, 5.02], [9.84, 1.71, 1.66], [2.21, 10.47, 4.45], [5.19, 6.55, 4.67], [4.09, 8.18, 1.08], [9.87, 7.99, 2.48], [5.06, 10.15, 10.66], [6.85, 9.33, 1.36], [0.6, 2.34, 9.01], [10.1, 7.06, 9.03], [7.06, 4.99, 3.91], [6.83, 10.51, 5.13], [3.53, 8.51, 3.95], [7.43, 6.43, 6.06], [2.88, 5.97, 8.31], [2.96, 6.29, 3.57], [9.14, 9.93, 1.21], [10.65, 6.49, 0.69], [5.77, 4.63, 5.96], [8.74, 5.81, 2.57], [1.1, 3.01, 0.67], [3.48, 5.02, 6.1], [4.23, 6.21, 10.16], [0.89, 5.96, 6.98], [5.83, 9.35, 8.22], [4.22, 2.72, 6.19], [7.76, 9.62, 9.68], [8.75, 5.14, 9.77], [8.55, 1.8, 5.61], [8.74, 2.83, 8.13], [3.74, 10.51, 8.56], [0.69, 0.23, 0.67], [6.47, 5.69, 9.93], [0.95, 10.63, 8.87], [10.61, 10.15, 3.25], [8.14, 4.05, 5.8], [9.21, 10.01, 5.65], [5.22, 0.6, 6.81], [9.57, 9.41, 8.15], [10.58, 8.89, 10.32], [4.51, 0.09, 4.62], [6.49, 2.59, 7.26], [5.0, 4.1, 0.16], [7.8, 7.23, 8.45], [3.43, 9.48, 6.41], [5.46, 8.62, 5.62], [2.9, 3.9, 9.85], [1.47, 5.13, 4.96], [6.27, 0.89, 9.09], [7.77, 0.42, 7.4], [7.49, 4.39, 1.03], [2.49, 9.55, 10.41], [3.64, 0.02, 2.03], [5.54, 9.16, 3.15], [9.31, 2.98, 10.38], [2.42, 3.63, 7.58], [7.16, 4.79, 7.9], [1.81, 3.98, 2.95], [4.42, 2.23, 8.63]], "Nb": [[0.63, 4.86, 9.35], [8.28, 7.36, 0.51], [0.04, 3.42, 6.61], [2.48, 5.44, 1.15], [2.7, 1.37, 10.28], [5.31, 6.84, 7.5]], "Ta": [[1.54, 1.44, 2.68], [10.13, 3.47, 3.87], [8.4, 0.48, 3.38], [2.25, 1.17, 6.97], [6.26, 2.4, 4.65], [7.5, 1.31, 0.67]], "Zr": [[7.81, 8.0, 4.01], [5.62, 6.29, 2.04], [1.68, 8.64, 1.99], [0.76, 7.88, 4.79], [1.52, 8.32, 7.97]]}}, "density": {"method": "The volume that VASP's r²SCAN gave after the learned potential's quench.", "known_error": "Against 31 measured amorphous metals it was 3% high on average, and its root-mean-square error in a change was 9%.", "g_per_cm3": 9.48}}